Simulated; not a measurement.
{"formula": "C16H6Cl2N4", "space_group": "P2_1/c", "property": "effective masses", "method": {"name": "r²SCAN+rVV10 without spin–orbit coupling or phonons, as the bare bands' conductivity masses, averaged over each edge's carriers at 300 K", "program": "The DFT code and BoltzTraP2 26.3.1"}, "notes": ["A carrier's mass is the harmonic mean over directions.", "The distance to the next band is the least at one k-point, among the states within 0.1 eV of the edge.", "Values are capped at 50 mₑ. A heavier mass is only rough, and the interpolation's noise can make it far too light.", "Coordinates of k are in the reciprocal axes of the conventional cell."], "caution": "The crystal's structure or ground state is in some doubt; see the notes after the results.", "values": {"electron_mass_mₑ": 3.9, "electron_masses_by_direction_mₑ": {"at 7° from c": 1.9, "at 7° from the normal to the bc plane": 6.0, "along b": 14}, "electron_density_of_states_mass_mₑ": 3.6, "effective_density_of_conduction_states_at_300_K_per_cm3": 1.7e+20, "conduction_bottom_at": "zone-boundary point k = (0.5, 0, 0)", "distance_to_the_next_conduction_band_eV": 0.0, "hole_mass_mₑ": 3.8, "hole_masses_by_direction_mₑ": {"at 7° from a": 1.6, "at 7° from the normal to the ab plane": 7.7, "along b": "over 50"}, "hole_density_of_states_mass_mₑ": 5.3, "effective_density_of_valence_states_at_300_K_per_cm3": 3e+20, "valence_top_at": "zone-boundary point k = (0, 0.5, 0.5)", "distance_to_the_next_valence_band_eV": 0.0}, "structure": {"cell": {"a": 3.69, "b": 19.114, "c": 8.999, "beta": 104.12}, "sites": [["C", "4e", 0.0477, 0.1445, 0.0205], ["C", "4e", 0.0729, 0.068, 0.812], ["C", "4e", 0.098, 0.5017, 0.1181], ["C", "4e", 0.1169, 0.5485, 0.9878], ["C", "4e", 0.1419, 0.618, 0.7937], ["C", "4e", 0.1584, 0.6943, 0.5804], ["C", "4e", 0.1621, 0.0824, 0.9691], ["C", "4e", 0.2531, 0.6803, 0.7351], ["H", "4e", 0.2405, 0.7433, 0.5374], ["H", "4e", 0.329, 0.0456, 0.0487], ["H", "4e", 0.4158, 0.7176, 0.8146], ["N", "4e", 0.1996, 0.0056, 0.7653], ["N", "4e", 0.2407, 0.6078, 0.9504], ["Cl", "4e", 0.1676, 0.1607, 0.2153]], "relaxed_in": "r²SCAN+rVV10", "starting_structure": "a measured one from the Crystallography Open Database"}, "ground_state": {"method": "r²SCAN+rVV10", "program": "dft", "energy_above_hull_meV_per_atom": 372, "magnetic_order": "none"}, "notes_on_the_results": {"notes": ["Holes, whose edge lies at the zone-boundary point k = (0, 0.5, 0.5): 1.55 mₑ at 7° from a, 7.65 at 7° from the normal to the ab plane and 330 along b, with a harmonic mean of 3.85. Their density-of-states mass, with all bands and valleys, is 5.27 mₑ. Two bands meet at the edge, to within 5 meV.", "The remaining notes are on the crystal's structure and ground state.", "Its volume ends 6% smaller than in the measured structure from which it began. The calculation leaves out thermal and zero-point expansion.", "In our tests on crystals of molecules, so narrow a gap in r²SCAN+rVV10 was typically 25 to 40% narrower than HSE06's, which may itself be too narrow."], "on_the_method": {"known_error": "We have no test on crystals of molecules or on bands as narrow as its electrons' and holes', whose masses depend strongly on the functional, and whose real carriers often hop as small polarons."}}, "run_times": {"this_property": ["r²SCAN+rVV10 single point with band energies, 6 runs (56 atoms, 18 k-points): from 11 s (bands at 35 k-points) to 83 s (bands at 187 k-points) on 16 vCPUs, summing to 4.1 min.", "BoltzTraP2, band interpolation and Boltzmann transport (56 atoms, 8 bands, 227 irreducible k-points): 4 s on 4 vCPUs (Intel Xeon).", "Together these used 65 vCPU-minutes."]}}